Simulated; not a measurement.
{"formula": "AgBi2IrO6", "space_group": "R3", "property": "dielectric response", "method": {"name": "r²SCAN perturbation theory, at 0 K", "program": "dft", "known_error": "In our tests against measurements, in r²SCAN, electronic permittivities were typically 5% off (81 crystals)."}, "notes": ["HSE06, or a U, can also open a gap in a crystal that is really a metal, and an insulator's response then doesn't apply to it.", "The remaining notes are on the crystal's structure and ground state.", "The ground state's two gaps alone don't show whether spin–orbit coupling has inverted the bands.", "r²SCAN puts Cu's and Ag's filled d levels too high, so such a compound's gap is typically 0.8 to 1.5 eV too narrow, and can close."], "values": {"static_permittivity": null, "electronic_permittivity": null, "ionic_permittivity": null, "refractive_index": null, "principal_refractive_indices": null, "birefringence": null, "reflectance_below_the_gap": null, "electronic_polarisability_Å3_per_formula_unit": null, "static_permittivity_tensor": null, "electronic_permittivity_tensor": null, "born_charges_e": null, "infrared_active_frequencies_cm-1": null, "permittivity_that_each_adds": null, "other_optical_frequencies_cm-1": null, "highest_polar_longitudinal_frequency_cm-1": null}, "structure": {"cell": {"a": 5.768, "c": 14.811}, "sites": [["Ag", "3a", 0, 0, 0], ["Bi", "3a", 0, 0, 0.2277], ["Bi", "3a", 0, 0, 0.7474], ["Ir", "3a", 0, 0, 0.5387], ["O", "9b", 0.0539, 0.3522, 0.1368], ["O", "9b", 0.0704, 0.6734, 0.2898]], "relaxed_in": "r²SCAN", "starting_structure": "a calculated one from the Alexandria database"}, "ground_state": {"method": "r²SCAN", "program": "dft", "energy_above_hull_meV_per_atom": 74, "magnetic_order": "none"}, "notes_on_the_results": {"notes": ["No permittivity is given. In r²SCAN the crystal has no gap, so it screens a steady field completely.", "The crystal has no gap in r²SCAN, and a separate run found one of 0.11 eV in HSE06. In our tests on eight semiconductors of Ru or Ir, HSE06's gaps were 0.3 eV wider than measured on average, and r²SCAN's were the nearer in six. Band gap in HSE06, with spin–orbit coupling: 0.20 eV, against 0.11 eV without it."]}}